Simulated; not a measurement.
{"formula": "SbOF3", "space_group": "P-1", "property": "effective masses", "method": {"name": "r²SCAN+rVV10 without spin–orbit coupling or phonons, as the bare bands' conductivity masses, averaged over each edge's carriers at 300 K", "program": "The DFT code and BoltzTraP2 26.3.1", "known_error": "We have no test on bands as narrow as its holes', whose masses depend strongly on the functional, and whose real carriers often hop as small polarons, while in our tests the electrons' masses of 12 semiconductors were 8% off HSE06's."}, "notes": ["A carrier's mass is the harmonic mean over directions.", "The distance to the next band is the least at one k-point, among the states within 0.1 eV of the edge.", "Values are capped at 50 mₑ. A heavier mass is only rough, and the interpolation's noise can make it far too light.", "Coordinates of k are in the reciprocal axes of the conventional cell.", "The remaining notes are on the crystal's structure and ground state.", "The gap of a halide in r²SCAN+rVV10 is typically 25 to 35% too narrow, by our tests."], "caution": "The crystal's structure or ground state is in some doubt; see the notes after the results.", "values": {"electron_mass_mₑ": 0.71, "electron_masses_by_direction_mₑ": {"at 16° from c": 0.57, "at 10° from b": 0.67, "normal to the bc plane": 1.0}, "electron_mass_within_layers_mₑ": 0.62, "electron_density_of_states_mass_mₑ": 0.71, "effective_density_of_conduction_states_at_300_K_per_cm3": 1.5e+19, "conduction_bottom_at": "Γ", "distance_to_the_next_conduction_band_eV": 1.86, "hole_mass_mₑ": 12, "hole_masses_by_direction_mₑ": {"at 17° from a": 5.5, "at 9° from b": 19, "at 7° from the normal to the ab plane": "over 50"}, "hole_mass_within_layers_mₑ": 19, "hole_density_of_states_mass_mₑ": 11, "effective_density_of_valence_states_at_300_K_per_cm3": 9.7e+20, "valence_top_at": "zone-boundary point k = (0, 0.5, 0)", "distance_to_the_next_valence_band_eV": 0.01}, "structure": {"cell": {"a": 5.428, "b": 7.787, "c": 8.277, "alpha": 95.44, "beta": 115.02, "gamma": 100.42}, "sites": [["Sb", "2i", 0.0284, 0.0281, 0.2103], ["Sb", "2i", 0.0877, 0.3159, 0.5736], ["O", "2i", 0.0314, 0.7688, 0.6785], ["O", "2i", 0.1288, 0.8903, 0.3969], ["F", "2i", 0.0641, 0.8587, 0.0159], ["F", "2i", 0.184, 0.4475, 0.8003], ["F", "2i", 0.2336, 0.559, 0.5192], ["F", "2i", 0.3437, 0.1038, 0.9061], ["F", "2i", 0.4011, 0.1293, 0.2699], ["F", "2i", 0.4458, 0.2766, 0.6463]], "relaxed_in": "r²SCAN+rVV10", "starting_structure": "a calculated one from the Alexandria database"}, "ground_state": {"method": "r²SCAN+rVV10", "program": "dft", "energy_above_hull_meV_per_atom": 33, "magnetic_order": "none"}, "notes_on_the_results": {"notes": ["Holes, whose edge lies at the zone-boundary point k = (0, 0.5, 0): 5.47 mₑ at 17° from a, 19.3 at 9° from b and 83 at 7° from the normal to the ab plane, with a harmonic mean of 12.2. Within the layers the mass runs from 17.9 mₑ at 5° from [01−1] to 19.9 at 8° from [011], with a harmonic mean of 18.9. Their density-of-states mass, with all bands and valleys, is 11.5 mₑ. At the edge's own wavevector, the next band lies 0.14 eV lower. Among the states within 0.1 eV of the edge, that vertical distance falls to about 0.01 eV.", "The remaining notes are on the crystal's structure and ground state.", "The crystal's relaxation moved far from the starting structure.", "Another structure of this formula, one built by analogy with a form of IOF₃, in space group P2_12_12_1, whose strongest bonds, judged by their lengths, form a three-dimensional network, lies 27 meV per atom below the crystal."]}, "run_times": {"this_property": ["r²SCAN+rVV10 single point with band energies, 5 runs (20 atoms, 40 k-points): from 17 s (bands at 98 k-points) to 37 s (bands at 306 k-points) on 16 vCPUs (AMD EPYC), summing to 2.1 min.", "BoltzTraP2, band interpolation and Boltzmann transport (20 atoms, 6 bands, 586 irreducible k-points): 7 s on 4 vCPUs (AMD EPYC).", "Together these used 35 vCPU-minutes."]}}